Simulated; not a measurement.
{"formula": "CaLa2HfO6", "space_group": "R3", "property": "elastic stiffness", "method": {"name": "r²SCAN, from the stresses under strains of about 1% with the atoms relaxed, at 0 K", "program": "dft", "known_error": "In our tests of r²SCAN on semiconductors and insulators without moments, the bulk modulus was typically 6% from the measured one (167 crystals), and the shear modulus 4%, mostly too high (57)."}, "notes": ["The constants are the independent ones, in Voigt's notation, with x along a and y in the plane of a and b.", "The first three moduli are a polycrystal's, as Hill's means of Reuss's and Voigt's bounds, and they give the sound speeds and the Debye temperature. The hydrostatic bulk modulus is a single crystal's, in the limit of zero pressure. The minimum conductivity is Cahill's estimate of what vibrations alone would carry in the same solid fully disordered, at high temperature, and isn't the crystal's.", "An elastically stable crystal can still have unstable vibrations.", "The values leave out spin–orbit coupling.", "The remaining notes are on the crystal's structure and ground state.", "The gap in r²SCAN is typically 20 to 30% too narrow, by our tests."], "values": {"bulk_modulus_GPa": 115, "shear_modulus_GPa": 59.3, "young_modulus_GPa": 152, "poisson_ratio": 0.28, "elastically_stable": true, "elastic_constants_GPa": {"C11": 245, "C12": 118, "C13": 66.0, "C33": 127, "C44": 59.0, "C14": 1.8, "C15": 6.5}, "density_g_per_cm3": 6.63, "hydrostatic_bulk_modulus_GPa": 106, "bulk_modulus_bounds_GPa": [106, 124], "shear_modulus_bounds_GPa": [57.9, 60.6], "universal_anisotropy_index": 0.4, "bulk_over_shear_modulus": 1.94, "young_moduli_along_x_y_z_GPa": [175, 175, 103], "linear_compressibilities_along_x_y_z_per_TPa": [1.63, 1.63, 6.19], "longitudinal_sound_speed_km_per_s": 5.41, "transverse_sound_speed_km_per_s": 2.99, "mean_sound_speed_km_per_s": 3.33, "debye_temperature_K": 404, "minimum_lattice_thermal_conductivity_W_per_m_K": 1.0}, "structure": {"cell": {"a": 5.916, "c": 14.684}, "sites": [["Ca", "3a", 0, 0, 0], ["La", "3a", 0, 0, 0.2313], ["La", "3a", 0, 0, 0.73], ["Hf", "3a", 0, 0, 0.5034], ["O", "9b", 0.0325, 0.7429, 0.597], ["O", "9b", 0.0631, 0.3349, 0.1027]], "relaxed_in": "r²SCAN", "starting_structure": "a calculated one from the Alexandria database"}, "ground_state": {"method": "r²SCAN", "program": "dft", "energy_above_hull_meV_per_atom": 27, "magnetic_order": "none"}, "notes_on_the_results": {"notes": ["The remaining notes are on the crystal's structure and ground state.", "The crystal lies 27 meV per atom above another structure of this formula, one from OQMD in space group P2_1/c."]}, "run_times": {"this_property": ["r²SCAN relaxation in a fixed cell for the elastic constants, 4 runs (10 atoms, 5×5×5 k-mesh): from 16 s (4 steps) to 19 s (5 steps) on 16 vCPUs (AMD EPYC), summing to 71 s.", "r²SCAN relaxation in a fixed cell for the elastic constants (10 atoms, 5×5×5 k-mesh, 1 step): 17 s on 4 vCPUs (AMD EPYC).", "Together these used 20 vCPU-minutes."]}}